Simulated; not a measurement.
{"formula": "Li4SnS4", "space_group": "Pnma", "property": "effective masses", "method": {"name": "r²SCAN without spin–orbit coupling or phonons, as the bare bands' conductivity masses, averaged over each edge's carriers at 300 K", "program": "The DFT code and BoltzTraP2 26.3.1", "known_error": "In our tests against HSE06 with spin–orbit coupling, r²SCAN's mean masses were 8% off for the electrons of 12 semiconductors and 13% off for the holes of nine, which were mostly too light."}, "notes": ["A carrier's mass is the harmonic mean over directions.", "The distance to the next band is the least at one k-point, among the states within 0.1 eV of the edge.", "Spin–orbit coupling on its heavy atoms can change the masses markedly.", "The remaining notes are on the crystal's structure and ground state.", "The gap in r²SCAN is typically 20 to 30% too narrow, by our tests."], "caution": "The crystal's structure or ground state is in some doubt; see the notes after the results.", "values": {"electron_mass_mₑ": 1.0, "electron_masses_by_direction_mₑ": {"along b": 0.44, "along a": 3.0, "along c": 3.8}, "electron_density_of_states_mass_mₑ": 2.1, "effective_density_of_conduction_states_at_300_K_per_cm3": 7.7e+19, "conduction_bottom_at": "Γ", "distance_to_the_next_conduction_band_eV": 0.0, "hole_mass_mₑ": 1.2, "hole_masses_by_direction_mₑ": {"along c": 0.61, "along b": 2.1, "along a": 2.9}, "hole_density_of_states_mass_mₑ": 1.6, "effective_density_of_valence_states_at_300_K_per_cm3": 5e+19, "valence_top_at": "Γ", "distance_to_the_next_valence_band_eV": 0.0}, "structure": {"cell": {"a": 14.254, "b": 7.89, "c": 6.349}, "sites": [["Li", "4a", 0, 0, 0], ["Li", "4c", 0.0911, 0.25, 0.3732], ["Li", "8d", 0.1775, 0.5041, 0.822], ["Sn", "4c", 0.4084, 0.25, 0.8578], ["S", "4c", 0.0692, 0.25, 0.7648], ["S", "4c", 0.418, 0.25, 0.2342], ["S", "8d", 0.1603, 0.0003, 0.2135]], "relaxed_in": "r²SCAN", "starting_structure": "a calculated one from the Materials Project"}, "ground_state": {"method": "r²SCAN", "program": "dft", "energy_above_hull_meV_per_atom": 0, "magnetic_order": "none"}, "notes_on_the_results": {"notes": ["The remaining notes are on the crystal's structure and ground state.", "Learned potentials relaxed some other structures of this formula and put them higher, and DFT didn't calculate them, so one may still be lower."]}, "run_times": {"this_property": ["r²SCAN single point with band energies, 6 runs (36 atoms, 18 k-points): from 16 s (bands at 24 k-points) to 60 s (bands at 320 k-points) on 16 vCPUs (AMD EPYC), summing to 4.0 min.", "BoltzTraP2, band interpolation and Boltzmann transport (36 atoms, 10 bands, 477 irreducible k-points): 7 s on 4 vCPUs (AMD EPYC).", "Together these used 65 vCPU-minutes."]}}